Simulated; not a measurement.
{"formula": "Pd3Te2", "space_group": "R32", "property": "electron–phonon coupling and superconductivity", "method": {"name": "Harmonic phonons and their coupling to the electrons by linear response in PBEsol, with spin–orbit coupling, and then the isotropic Eliashberg equations, with an assumed μ* of 0.13, the conventional value (arXiv:cond-mat/9604124), which we take at the phonons' root mean square energy", "program": "dft", "known_error": "In our tests on 11 heavy superconductors it gave 0.4 to 3.4 times the measured transition temperatures, and typically 0.8 times."}, "notes": ["The mesh of phonons stands for a supercell 14 Å wide. The electrons' smearing of 0.4 eV, with which the phonons were calculated, can hide a weak charge-density wave. For the sums over the Fermi surface, the phonons and their coupling were interpolated onto a much denser mesh.", "A transition temperature of zero means that none was found down to 0.1 K.", "It's in PBEsol since we don't run r²SCAN's linear response with spin–orbit coupling."], "caution": "Some of these results are doubtful; see the notes after them.", "values": {"electron_phonon_coupling_lambda": 0.18, "lambda_by_the_element_that_moves": {"Pd": 0.11, "Te": 0.08}, "three_lowest_branches_share_of_lambda_percent": 32, "most_strongly_coupled_share_of_the_zone_that_gives_half_of_lambda_percent": 44, "superconducting_temperature_K": 0.0, "superconducting_temperature_at_other_mu_star_K": {"0.10": 0, "0.16": 0}, "superconducting_temperature_anisotropic_K": 0.0, "sommerfeld_coefficient_with_phonon_enhancement_mJ_per_K2_per_mol_of_formula_units": 4.5, "states_of_both_spins_at_fermi_level_per_eV_per_atom": 0.32, "plasma_energy_eV": 3.7, "root_mean_square_fermi_speed_1e6_m_per_s": 0.58, "coupling_weighted_logarithmic_mean_phonon_energy_meV": 13, "coupling_weighted_root_mean_square_phonon_energy_meV": 16, "lambda_times_mean_square_phonon_energy_meV2": 45, "phonon_energy_below_which_half_of_lambda_lies_meV": 14, "highest_phonon_energy_meV": 26}, "structure": {"cell": {"a": 6.8, "c": 8.066}, "sites": [["Pd", "9d", 0.2451, 0, 0], ["Te", "6c", 0, 0, 0.2611]], "relaxed_in": "r²SCAN", "starting_structure": "a calculated one from the Open Quantum Materials Database"}, "ground_state": {"method": "r²SCAN", "program": "dft", "energy_above_hull_meV_per_atom": 0, "magnetic_order": "none"}, "notes_on_the_results": {"notes": ["The values aren't for the structure given, but for the one to which it relaxes again in PBEsol without spin–orbit coupling, where its volume is 3.4% smaller.", "With an eighth of the points on the mesh for the Fermi surface, λ comes out 2% higher. The full mesh's density of states is within 3% of the converged one. The phonons' own mesh wasn't refined. The phonons were calculated directly at none of the wavevectors that would double the primitive cell, so an instability there could be missed."]}, "run_times": {"this_property": ["PBEsol single point, 2 runs (5 atoms): 4 s (108 k-points) and 16 s (896 k-points) on 4 vCPUs (Intel Xeon).", "PBEsol relaxation (5 atoms, 500 k-points, 6 steps): 13 s on 4 vCPUs (Intel Xeon).", "PBEsol+SOC DFPT electron–phonon coupling with its ground state, Boltzmann resistivity and Eliashberg equations (5 atoms, 6×6×6 k-mesh, 3×3×3 q-mesh, 18×18×18 fine k- and q-mesh): 12 min on 60 vCPUs (Intel Xeon).", "Together these used 12 vCPU-hours."]}}